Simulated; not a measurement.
{"formula": "Mg2ZnMoO6", "space_group": "R3", "property": "electric field gradients and quadrupole couplings", "method": {"name": "r²SCAN", "program": "dft", "known_error": "In our tests on 74 crystals, 83 quadrupole couplings of various elements lay typically 10% from the measured ones, and within 25% four times in five, though small ones can be far off."}, "notes": ["The gradients are for atoms at rest. Vzz is the tensor's principal value of largest size. A coupling is the size of eQVzz/h, for the isotope's tabulated quadrupole moment Q (Stone, IAEA, INDC(NDS)-0833, 2021). A site's number counts its element's sites in the structure's order.", "The remaining notes are on the crystal's structure and ground state.", "The gap in r²SCAN is typically 20 to 30% too narrow, by our tests."], "caution": "Some of these results are doubtful; see the notes after them.", "values": {"sites": {"Mg1": {"Vzz_1e21_V_per_m2": 0.94, "asymmetry": 0.0, "isotope": "25Mg", "quadrupole_coupling_size_MHz": 4.51, "highest_NQR_line_MHz": 1.35}, "Mg2": {"Vzz_1e21_V_per_m2": -0.24, "asymmetry": 0.0, "isotope": "25Mg", "quadrupole_coupling_size_MHz": 1.17, "highest_NQR_line_MHz": 0.352}, "Zn": {"Vzz_1e21_V_per_m2": 15.7, "asymmetry": 0.0, "Vzz_axis": "along c", "isotope": "67Zn", "quadrupole_coupling_size_MHz": 46.3, "highest_NQR_line_MHz": 13.9}, "Mo": {"Vzz_1e21_V_per_m2": 8.46, "asymmetry": 0.0, "isotope": "95Mo", "quadrupole_coupling_size_MHz": 4.5, "highest_NQR_line_MHz": 1.35}, "O1": {"Vzz_1e21_V_per_m2": -2.67, "asymmetry": 0.91, "isotope": "17O", "quadrupole_coupling_size_MHz": 1.65, "highest_NQR_line_MHz": 0.443}, "O2": {"Vzz_1e21_V_per_m2": 5.91, "asymmetry": 0.2, "isotope": "17O", "quadrupole_coupling_size_MHz": 3.66, "highest_NQR_line_MHz": 1.09}}}, "structure": {"cell": {"a": 5.165, "c": 14.15}, "sites": [["Mg", "3a", 0, 0, 0], ["Mg", "3a", 0, 0, 0.4951], ["Zn", "3a", 0, 0, 0.7503], ["Mo", "3a", 0, 0, 0.2918], ["O", "9b", 0.021, 0.3426, 0.9049], ["O", "9b", 0.0477, 0.6746, 0.0602]], "relaxed_in": "r²SCAN", "starting_structure": "a calculated one from the Alexandria database"}, "ground_state": {"method": "r²SCAN", "program": "dft", "energy_above_hull_meV_per_atom": 47, "magnetic_order": "none"}, "notes_on_the_results": {"notes": ["Where the asymmetry is near 1, Vzz's sign and axis say little."]}, "run_times": {"this_property": ["r²SCAN single point with electric field gradients (10 atoms, 7×7×7 k-mesh): 10 s on 4 vCPUs (AMD EPYC)."]}}